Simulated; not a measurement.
{"formula": "La2TaIr3", "space_group": "R-3m", "property": "relaxed structure and formation energy", "method": {"name": "r²SCAN", "program": "dft", "known_error": "On alloys and other crystals with few anions or none in our tests, it missed measured formation enthalpies by 0.05 eV per atom and volumes by 1.5% on average. Its competing phases and elements may have used any of our builds. Put on one zero, their energies agreed within 0.13 meV per atom in nine of ten, but about one magnetic run in fifty ended in another state."}, "notes": ["A learned potential took the relaxation's first steps, and DFT finished it. No distortion of lower symmetry was looked for, except any that an order of spins or orbitals brings, so the crystal may be unstable against one.", "The values with spin–orbit coupling rest on a further run, with no atom moved. All the others leave it out.", "The hull is built from a list of measured and predicted phases of these elements, in the same method. Most of those were relaxed by a learned potential and then loosely by DFT, which in a few left the potential's cell as it was.", "In our tests the cohesive energies of 22 transition metals missed by 0.4 eV per atom on average, and a compound carries its elements' errors in proportion.", "The states at the Fermi level are averaged over about 0.1 eV.", "The formation energy is relative to double hcp La, bcc Ta and fcc Ir.", "Our list of phases has no other structure of this formula, so none was compared."], "structure": {"cell": {"a": 5.835, "c": 12.295}, "sites": [["La", "6c", 0, 0, 0.3744], ["Ta", "3a", 0, 0, 0], ["Ir", "9d", 0.5, 0, 0.5]], "relaxed_in": "r²SCAN", "before_relaxation": {"source": "a guess, made by putting other elements into another crystal's structure, and relaxing or resizing it with learned potentials", "space_group": "R-3m", "cell": {"a": 5.778, "c": 12.423}, "sites": [["La", "6c", 0, 0, 0.3746], ["Ta", "3a", 0, 0, 0], ["Ir", "9d", 0.5, 0, 0.5]]}}, "values": {"formation_energy_eV_per_atom": -0.759, "energy_above_hull_meV_per_atom": 0, "cohesive_energy_eV_per_atom": 6.96, "band_gap_eV": 0.0, "states_at_fermi_level_per_eV_per_atom": 0.55, "unenhanced_sommerfeld_coefficient_mJ_per_K2_per_mol_of_atoms": 1.3, "density_g_per_cm3": 14.23, "volume_Å3_per_atom": 20.14, "magnetic_order": "none", "formation_energy_with_spin_orbit_eV_per_atom": -0.753, "band_gap_with_spin_orbit_eV": 0.0, "states_at_fermi_level_with_spin_orbit_per_eV_per_atom": 0.58, "dimensions_of_bonding": 3, "is_polar": false, "nearest_neighbours_Å": {"Ta–Ir": 2.65, "La–Ir": 3.06}, "neighbours": {"La": "9 Ir (3 at 3.06 and 6 at 3.30 Å), 4 La (1 at 3.09 and 3 at 3.52 Å) and 3 Ta at 3.41 Å", "Ta": "6 Ir at 2.65 Å and 6 La at 3.41 Å [icosahedron]", "Ir": "2 Ta at 2.65 Å, 4 Ir at 2.92 Å and 6 La (2 at 3.06 and 4 at 3.30 Å) [icosahedron]"}, "lowest_mixture_of_other_formulas": [{"formula": "LaIr", "space_group": "P6_3/mmc", "share_of_atoms": 0.556, "formation_energy_eV_per_atom": -0.8, "structure_is_from": "Alexandria"}, {"formula": "LaTa2Ir2", "space_group": "I4/mmm", "share_of_atoms": 0.278, "formation_energy_eV_per_atom": -0.686, "structure_is_from": "OQMD"}, {"formula": "TaIr2", "space_group": "I4_1/amd", "share_of_atoms": 0.167, "formation_energy_eV_per_atom": -0.723, "structure_is_from": "our own calculations"}], "energy_above_that_mixture_meV_per_atom": -4}, "notes_on_the_results": {"notes": ["The relaxed crystal is itself among the listed phases, one built by analogy with a form of La₂Ir₃Ga.", "No lower state came from starting with parallel or opposed spins."]}, "run_times": {"relaxation_and_ground_state": ["The learned potential PET-MAD, first guess at the structure, which DFT may not use (6 atoms): 15 s on 4 vCPUs (AMD EPYC).", "r²SCAN single point, 9 runs: from 8 s (6 atoms, 80 k-points, spin-polarised) to 27 s (12 atoms, 200 k-points, spin-polarised, light settings) on 4 vCPUs (AMD EPYC), summing to 2.0 min.", "r²SCAN single point, 2 runs (12 atoms, spin-polarised, light settings): 15 s (162 k-points) and 16 s (200 k-points) on 16 vCPUs (AMD EPYC).", "r²SCAN relaxation (6 atoms, 7×7×7 k-mesh, 5 steps): 19 s on 4 vCPUs (AMD EPYC).", "r²SCAN relaxation (6 atoms, 784 k-points, 3 steps): 8 s on 16 vCPUs (AMD EPYC).", "r²SCAN single point with band energies (6 atoms, 500 k-points, bands at 247 k-points): 25 s on 4 vCPUs (AMD EPYC).", "r²SCAN single point with density of states (6 atoms, 175 k-points, 1,400-point k-mesh for the density of states): 13 s on 4 vCPUs (AMD EPYC).", "r²SCAN+SOC single point with density of states (6 atoms, 175 k-points, 1,400-point k-mesh for the density of states): 16 s on 16 vCPUs (AMD EPYC).", "Together these used 27 vCPU-minutes."]}}